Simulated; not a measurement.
{"series": "the step Si–Si + H₂ → Si–H + H–Si, at the O vacancy of amorphous SiO₂ in a stack of amorphous HfO₂ on amorphous SiO₂ (model 2), by its depth at interface 1, amorphous HfO₂ under amorphous SiO₂", "what_changes": "its depth, and with it the local bonds and strain, which differ from site to site", "about": "These values are gathered from the members' own records, and the series may have further members that aren't given here. A pair of members is compared in the methods that have both. The methods disagree on it if two put it in opposite orders, each by more than any stated margin, and it's otherwise too close to tell if one is within that margin. Signs are counted likewise. A percentage is null where the mean size is within the margin. Agreement between methods doesn't show that they're right.", "quantities": [{"quantity": "the barrier from the start, in eV", "methods_and_checks": ["Plane-wave PAW DFT, with waves that fade out about a cutoff of 510 eV and end at 561, the one k-point (¼, ¼, ¼) and 0.01 eV of Gaussian smearing. A learned potential proposed each route, and r²SCAN and HSE06 each relaxed its ends and its elastic band, unless a member's note says otherwise. The other hybrids are single points on HSE06's path, and the other functionals on r²SCAN's. Each member has its own lowest route, so the partner atoms can differ, as well as what the series changes. A route has a start and an end. Each is this route's own local minimum, with the reactants or the products side by side, and their lowest form can lie well under it. A site alone was relaxed once from the clean stack's structure, with no search for lower forms. Against 10 measured activation energies of H₂'s reaction with dangling bonds and of the H's loss, with zero-point terms, HSE06 was 0.35 eV off on average (16% of their size). That missed our marks, but beat predicting no change between like cases. The others' mean misses were: HISS 0.36 eV (17%), r²SCAN 0.39 eV (18%). At the Si and Ge of a channel, its barriers counted from H₂ in the gas were on average 0.33 eV too low (21%), and its energies to free an H atom 0.48 eV too high (18%). Some of the measured barriers count from H₂ dissolved in the oxide, which could move that first error by 0.1 eV (6%) either way. Those are all in Si, SiGe, SiC or SiO₂, and no other material's, passivant's or step's energy was checked."], "members": [{"member": "at a depth of 1.2 Å (O76, which was bonded to four O)", "note": "In HSE06 and r²SCAN the program warned that an end may lie above its minimum, which would make the barrier from it too low. In HSE06 and r²SCAN an atom over 5 Å away moves by over 0.4 Å between the ends, so the energies may include a change in the stack itself. In HSE06 the path dips at least 0.06 eV under its end on that side of the top, so the barrier from that dip is higher. In r²SCAN another route's end, with the products placed otherwise, lies 0.10 eV under this one's, so the barrier from there is that much higher.", "HSE06": 2.51, "HISS": 2.62, "r²SCAN": 2.43, "r²SCAN+rVV10": 2.42, "RPBE": 2.62}, {"member": "at a depth of 5.3 Å (O97, which was bonded to four O)", "HSE06": 1.84, "HISS": 1.98, "r²SCAN": 1.81, "r²SCAN+rVV10": 1.81, "RPBE": 1.79}], "agreement": {"margin": 0.05, "all methods": {"on_each_member's_sign": {"agree": 2, "disagree": 0}, "on_each_pair's_order": {"agree": 1, "disagree": 0}}, "HISS against HSE06": {"on_each_member's_sign": {"agree": 2, "disagree": 0}, "on_each_pair's_order": {"agree": 1, "disagree": 0}, "mean_difference": 0.125, "mean_absolute_difference_as_percent_of_the_mean_size": 5.7, "mean_absolute_difference_in_changes_between_members_as_percent_of_their_mean_size": 4.5}, "r²SCAN against HSE06": {"on_each_member's_sign": {"agree": 2, "disagree": 0}, "on_each_pair's_order": {"agree": 1, "disagree": 0}, "mean_difference": -0.055, "mean_absolute_difference_as_percent_of_the_mean_size": 2.5, "mean_absolute_difference_in_changes_between_members_as_percent_of_their_mean_size": 7.5}, "r²SCAN+rVV10 against HSE06": {"on_each_member's_sign": {"agree": 2, "disagree": 0}, "on_each_pair's_order": {"agree": 1, "disagree": 0}, "mean_difference": -0.06, "mean_absolute_difference_as_percent_of_the_mean_size": 2.8, "mean_absolute_difference_in_changes_between_members_as_percent_of_their_mean_size": 9.0}, "RPBE against HSE06": {"on_each_member's_sign": {"agree": 2, "disagree": 0}, "on_each_pair's_order": {"agree": 1, "disagree": 0}, "mean_difference": 0.03, "mean_absolute_difference_as_percent_of_the_mean_size": 3.7, "mean_absolute_difference_in_changes_between_members_as_percent_of_their_mean_size": 23.9}}}, {"quantity": "the reverse barrier, in eV", "methods_and_checks": ["Plane-wave PAW DFT, with waves that fade out about a cutoff of 510 eV and end at 561, the one k-point (¼, ¼, ¼) and 0.01 eV of Gaussian smearing. A learned potential proposed each route, and r²SCAN and HSE06 each relaxed its ends and its elastic band, unless a member's note says otherwise. The other hybrids are single points on HSE06's path, and the other functionals on r²SCAN's. Each member has its own lowest route, so the partner atoms can differ, as well as what the series changes. A route has a start and an end. Each is this route's own local minimum, with the reactants or the products side by side, and their lowest form can lie well under it. A site alone was relaxed once from the clean stack's structure, with no search for lower forms. Against 10 measured activation energies of H₂'s reaction with dangling bonds and of the H's loss, with zero-point terms, HSE06 was 0.35 eV off on average (16% of their size). That missed our marks, but beat predicting no change between like cases. The others' mean misses were: HISS 0.36 eV (17%), r²SCAN 0.39 eV (18%). At the Si and Ge of a channel, its barriers counted from H₂ in the gas were on average 0.33 eV too low (21%), and its energies to free an H atom 0.48 eV too high (18%). Some of the measured barriers count from H₂ dissolved in the oxide, which could move that first error by 0.1 eV (6%) either way. Those are all in Si, SiGe, SiC or SiO₂, and no other material's, passivant's or step's energy was checked."], "members": [{"member": "at a depth of 1.2 Å (O76, which was bonded to four O)", "note": "In HSE06 and r²SCAN the program warned that an end may lie above its minimum, which would make the barrier from it too low. In HSE06 and r²SCAN an atom over 5 Å away moves by over 0.4 Å between the ends, so the energies may include a change in the stack itself. In HSE06 the path dips at least 0.06 eV under its end on that side of the top, so the barrier from that dip is higher. In r²SCAN another route's end, with the products placed otherwise, lies 0.10 eV under this one's, so the barrier from there is that much higher.", "HSE06": 2.0, "HISS": 2.21, "r²SCAN": 1.95, "r²SCAN+rVV10": 1.95, "RPBE": 1.76}, {"member": "at a depth of 5.3 Å (O97, which was bonded to four O)", "HSE06": 2.97, "HISS": 3.26, "r²SCAN": 2.97, "r²SCAN+rVV10": 2.96, "RPBE": 2.62}], "agreement": {"margin": 0.05, "all methods": {"on_each_member's_sign": {"agree": 2, "disagree": 0}, "on_each_pair's_order": {"agree": 1, "disagree": 0}}, "HISS against HSE06": {"on_each_member's_sign": {"agree": 2, "disagree": 0}, "on_each_pair's_order": {"agree": 1, "disagree": 0}, "mean_difference": 0.25, "mean_absolute_difference_as_percent_of_the_mean_size": 10.1, "mean_absolute_difference_in_changes_between_members_as_percent_of_their_mean_size": 8.2}, "r²SCAN against HSE06": {"on_each_member's_sign": {"agree": 2, "disagree": 0}, "on_each_pair's_order": {"agree": 1, "disagree": 0}, "mean_difference": -0.025, "mean_absolute_difference_as_percent_of_the_mean_size": 1.0, "mean_absolute_difference_in_changes_between_members_as_percent_of_their_mean_size": 5.2}, "r²SCAN+rVV10 against HSE06": {"on_each_member's_sign": {"agree": 2, "disagree": 0}, "on_each_pair's_order": {"agree": 1, "disagree": 0}, "mean_difference": -0.03, "mean_absolute_difference_as_percent_of_the_mean_size": 1.2, "mean_absolute_difference_in_changes_between_members_as_percent_of_their_mean_size": 4.1}, "RPBE against HSE06": {"on_each_member's_sign": {"agree": 2, "disagree": 0}, "on_each_pair's_order": {"agree": 1, "disagree": 0}, "mean_difference": -0.295, "mean_absolute_difference_as_percent_of_the_mean_size": 11.9, "mean_absolute_difference_in_changes_between_members_as_percent_of_their_mean_size": 11.3}}}, {"quantity": "the reaction energy, in eV", "methods_and_checks": ["Plane-wave PAW DFT, with waves that fade out about a cutoff of 510 eV and end at 561, the one k-point (¼, ¼, ¼) and 0.01 eV of Gaussian smearing. A learned potential proposed each route, and r²SCAN and HSE06 each relaxed its ends and its elastic band, unless a member's note says otherwise. The other hybrids are single points on HSE06's path, and the other functionals on r²SCAN's. Each member has its own lowest route, so the partner atoms can differ, as well as what the series changes. A route has a start and an end. Each is this route's own local minimum, with the reactants or the products side by side, and their lowest form can lie well under it. A site alone was relaxed once from the clean stack's structure, with no search for lower forms. Against 10 measured activation energies of H₂'s reaction with dangling bonds and of the H's loss, with zero-point terms, HSE06 was 0.35 eV off on average (16% of their size). That missed our marks, but beat predicting no change between like cases. The others' mean misses were: HISS 0.36 eV (17%), r²SCAN 0.39 eV (18%). At the Si and Ge of a channel, its barriers counted from H₂ in the gas were on average 0.33 eV too low (21%), and its energies to free an H atom 0.48 eV too high (18%). Some of the measured barriers count from H₂ dissolved in the oxide, which could move that first error by 0.1 eV (6%) either way. Those are all in Si, SiGe, SiC or SiO₂, and no other material's, passivant's or step's energy was checked."], "members": [{"member": "at a depth of 1.2 Å (O76, which was bonded to four O)", "note": "In HSE06 and r²SCAN the program warned that an end may lie above its minimum, which would make the barrier from it too low. In HSE06 and r²SCAN an atom over 5 Å away moves by over 0.4 Å between the ends, so the energies may include a change in the stack itself. In HSE06 the path dips at least 0.06 eV under its end on that side of the top, so the barrier from that dip is higher. In r²SCAN another route's end, with the products placed otherwise, lies 0.10 eV under this one's, so the barrier from there is that much higher.", "HSE06": 0.52, "HISS": 0.41, "r²SCAN": 0.48, "r²SCAN+rVV10": 0.47, "RPBE": 0.86}, {"member": "at a depth of 5.3 Å (O97, which was bonded to four O)", "HSE06": -1.13, "HISS": -1.28, "r²SCAN": -1.17, "r²SCAN+rVV10": -1.16, "RPBE": -0.83}], "agreement": {"margin": 0.05, "all methods": {"on_each_member's_sign": {"agree": 2, "disagree": 0}, "on_each_pair's_order": {"agree": 1, "disagree": 0}}, "HISS against HSE06": {"on_each_member's_sign": {"agree": 2, "disagree": 0}, "on_each_pair's_order": {"agree": 1, "disagree": 0}, "mean_difference": -0.13, "mean_absolute_difference_as_percent_of_the_mean_size": 15.8, "mean_absolute_difference_in_changes_between_members_as_percent_of_their_mean_size": 2.4}, "r²SCAN against HSE06": {"on_each_member's_sign": {"agree": 2, "disagree": 0}, "on_each_pair's_order": {"agree": 1, "disagree": 0}, "mean_difference": -0.04, "mean_absolute_difference_as_percent_of_the_mean_size": 4.8, "mean_absolute_difference_in_changes_between_members_as_percent_of_their_mean_size": 0.0}, "r²SCAN+rVV10 against HSE06": {"on_each_member's_sign": {"agree": 2, "disagree": 0}, "on_each_pair's_order": {"agree": 1, "disagree": 0}, "mean_difference": -0.04, "mean_absolute_difference_as_percent_of_the_mean_size": 4.8, "mean_absolute_difference_in_changes_between_members_as_percent_of_their_mean_size": 1.2}, "RPBE against HSE06": {"on_each_member's_sign": {"agree": 2, "disagree": 0}, "on_each_pair's_order": {"agree": 1, "disagree": 0}, "mean_difference": 0.32, "mean_absolute_difference_as_percent_of_the_mean_size": 38.8, "mean_absolute_difference_in_changes_between_members_as_percent_of_their_mean_size": 2.4}}}, {"quantity": "the top's height over the separated reactants, with the site neutral, any molecule in the gas and any carrier at the band edge of amorphous HfO₂, in eV", "methods_and_checks": ["Plane-wave PAW DFT, with waves that fade out about a cutoff of 510 eV and end at 561, the one k-point (¼, ¼, ¼) and 0.01 eV of Gaussian smearing. A learned potential proposed each route, and r²SCAN and HSE06 each relaxed its ends and its elastic band, unless a member's note says otherwise. The other hybrids are single points on HSE06's path, and the other functionals on r²SCAN's. Each member has its own lowest route, so the partner atoms can differ, as well as what the series changes. A route has a start and an end. Each is this route's own local minimum, with the reactants or the products side by side, and their lowest form can lie well under it. A site alone was relaxed once from the clean stack's structure, with no search for lower forms. Against 10 measured activation energies of H₂'s reaction with dangling bonds and of the H's loss, with zero-point terms, HSE06 was 0.35 eV off on average (16% of their size). That missed our marks, but beat predicting no change between like cases. The others' mean misses were: HISS 0.36 eV (17%), r²SCAN 0.39 eV (18%). At the Si and Ge of a channel, its barriers counted from H₂ in the gas were on average 0.33 eV too low (21%), and its energies to free an H atom 0.48 eV too high (18%). Some of the measured barriers count from H₂ dissolved in the oxide, which could move that first error by 0.1 eV (6%) either way. Those are all in Si, SiGe, SiC or SiO₂, and no other material's, passivant's or step's energy was checked."], "members": [{"member": "at a depth of 1.2 Å (O76, which was bonded to four O)", "note": "In HSE06 and r²SCAN the program warned that an end may lie above its minimum, which would make the barrier from it too low. In HSE06 and r²SCAN an atom over 5 Å away moves by over 0.4 Å between the ends, so the energies may include a change in the stack itself. In HSE06 the path dips at least 0.06 eV under its end on that side of the top, so the barrier from that dip is higher. In r²SCAN another route's end, with the products placed otherwise, lies 0.10 eV under this one's, so the barrier from there is that much higher.", "HSE06": 2.51, "HISS": 2.6, "r²SCAN": 2.38, "r²SCAN+rVV10": 2.27, "RPBE": 2.71}, {"member": "at a depth of 5.3 Å (O97, which was bonded to four O)", "HSE06": 1.95, "HISS": 2.06, "r²SCAN": 1.85, "r²SCAN+rVV10": 1.75, "RPBE": 2.09}], "agreement": {"margin": 0.05, "all methods": {"on_each_member's_sign": {"agree": 2, "disagree": 0}, "on_each_pair's_order": {"agree": 1, "disagree": 0}}, "HISS against HSE06": {"on_each_member's_sign": {"agree": 2, "disagree": 0}, "on_each_pair's_order": {"agree": 1, "disagree": 0}, "mean_difference": 0.1, "mean_absolute_difference_as_percent_of_the_mean_size": 4.5, "mean_absolute_difference_in_changes_between_members_as_percent_of_their_mean_size": 3.6}, "r²SCAN against HSE06": {"on_each_member's_sign": {"agree": 2, "disagree": 0}, "on_each_pair's_order": {"agree": 1, "disagree": 0}, "mean_difference": -0.115, "mean_absolute_difference_as_percent_of_the_mean_size": 5.2, "mean_absolute_difference_in_changes_between_members_as_percent_of_their_mean_size": 5.4}, "r²SCAN+rVV10 against HSE06": {"on_each_member's_sign": {"agree": 2, "disagree": 0}, "on_each_pair's_order": {"agree": 1, "disagree": 0}, "mean_difference": -0.22, "mean_absolute_difference_as_percent_of_the_mean_size": 9.9, "mean_absolute_difference_in_changes_between_members_as_percent_of_their_mean_size": 7.1}, "RPBE against HSE06": {"on_each_member's_sign": {"agree": 2, "disagree": 0}, "on_each_pair's_order": {"agree": 1, "disagree": 0}, "mean_difference": 0.17, "mean_absolute_difference_as_percent_of_the_mean_size": 7.6, "mean_absolute_difference_in_changes_between_members_as_percent_of_their_mean_size": 10.7}}}]}